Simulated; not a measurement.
{"title": "Dissociative adsorption, on bare W(110): RuCp₂ dissociates at its bond to Cp", "sort": "dissociative adsorption", "process": "Steps of this sort occur in chemical vapour and atomic layer deposition. These molecules and this surface are one of many combinations that were calculated for comparison, and need not be a working process.", "equation": "RuCp₂ → Ru(C₅H₅)* + C₅H₅*", "notation": "A star marks what is bound to the surface. Cp is cyclopentadienyl.", "surface": "bare W(110)", "molecules": ["RuCp₂, bis(cyclopentadienyl)ruthenium"], "series": [{"series": "on several surfaces: RuCp₂ dissociates at its bond to Cp", "what_changes": "the surface", "here": "bare W(110)"}, {"series": "on bare W(110): M(C₅H₅)₂ dissociates at its bond to Cp", "what_changes": "the central atom M", "here": "Ru"}], "method": {"slab": "The slab was cut from the bulk crystal, with 4 atomic layers. The lowest 2 are held at the bulk's places. The cell has r²SCAN+rVV10's own lattice constants. For this record DFT relaxed all but the 32 held atoms of the slab's 64 (W₆₄), in a periodic cell of 10.95 by 10.95 Å at 109° (1.13 nm²) that is 27.5 Å high.", "dft": "Plane-wave PAW DFT in our DFT code, with a cutoff of 510 eV (around which the plane waves fade out), a 3×3 mesh of k-points centred on Γ, Gaussian smearing of 0.2 eV and a dipole correction. Each gas is one molecule in a box, at the same cutoff. Structures were converged on r²SCAN+rVV10's own forces, to 0.03 eV/Å unless a doubt says otherwise, by our optimiser, in which a learned potential only chooses the next point. Each energy is then a single point with a search for lower electronic states, magnetic ones included. The values in rev-vdW-DF2 and RPBE are such single points on r²SCAN+rVV10's structures, and not those methods' own minima or saddles. RPBE has no dispersion term, so can put a state that dispersion binds, as it does a large adsorbed molecule, far too high.", "search": "Paths were searched with the potential PET-MAD (PET-MAD-S 1.6, learned from r²SCAN without spin), with D3(BJ) added. From 6 choices of reacting atoms it relaxed 224 poses with the bonds half made, tried to climb from 33 of them to saddles, and drove the bonds from 20 other starts, and found 6 paths, repeats included. The choices were of these sorts: over one W atom; with the molecule's Ru brought to a W atom bonded to ten W, and its C to a W atom bonded to ten W. A second learned potential made 152 further searches for saddles and relaxed 200 poses of the adsorbed gas. 6 of the lowest paths were then tried in DFT. The record gives one that runs downhill from the gas if there is one, and otherwise the lowest, preferring those without side reactions. Each saddle has a negative curvature in DFT, and was followed down on both sides. A lower path, or another reaction altogether, may exist. Any barrier between the gas and the path's start wasn't searched for in DFT.", "zero_point_terms": "They are harmonic, from the vibrations of 13 atoms at and around the reacting bonds, with all the others held. Each is for r²SCAN+rVV10's own states, and needn't suit a method whose value is between others. None is given for a value whose free molecule isn't wholly among those atoms. ", "warnings": "The optimiser's points go through the program's interface for dynamics, which can warn of a trajectory's energy whenever the search jumps to an unrelated structure. A real change of electronic state at a given structure shows against its single point, and is then listed as a doubt."}, "known_errors": ["This sort of step missed our check against measurements. Against 10 barriers from the gas to the dissociation of H₂, CH₄ and NH₃ on elemental metals, derived from experiments, r²SCAN+rVV10 was off by 0.34 eV on average (55% of their mean size), and too low in 9. Of 24 differences over 0.3 eV between those cases, r²SCAN+rVV10 had the right sign in 24, and was off by 0.26 eV (35%) on average. Most of the references are for a rigid face, where ours relaxes. That of H₂ on Ru is on the way in from the gas, where ours is a later saddle. No precursor was checked.", "In 97 random steps of this kind, searched with one potential, a second search with twice the tries found a path more than 0.1 eV lower, or one with no barrier, in 16, where barriers averaged 0.9 eV. Three slower ones hadn't ended, and neither search can find a mechanism that wasn't among its routes.", "On our structures, mostly of non-metals, VASP's single points repeated 133 of r²SCAN+rVV10's barriers to 0.008 eV on average (1% of their mean size), and 159 reaction energies to 0.012 eV (1%). A finer k-mesh moved such values by under 0.01 eV on average (under 1%), and by 0.17 eV at most.", "Energies are electronic ones, extrapolated to no smearing, with no zero-point, thermal or entropy terms and no spin–orbit coupling. They hold for this slab and coverage, and the slab's size wasn't varied for this case."], "doubts": ["Some of these results are doubtful; see the notes after them."], "reacting_bonds": {"site_and_mechanism": "with the molecule's Ru brought to a W atom bonded to ten W, and its C to a W atom bonded to ten W", "bonds_to_break": ["Ru65–C76", "Ru65–C77", "Ru65–C78", "Ru65–C79", "Ru65–C80"], "pairs_that_the_search_drew_together": ["Ru65–W52", "C76–W64"]}, "outcome": "Two saddles were found on the path.", "values": [{"quantity": "barrier", "definition": "The energy of saddle 1 less that of the path's start. It's the path's largest rise from a minimum to a later saddle.", "eV": {"r²SCAN+rVV10": 0.93, "rev-vdW-DF2": 0.98, "RPBE": 1.13}, "agreement": "The slab's 2 methods with dispersion span 0.05 eV, or 5% of r²SCAN+rVV10's value.", "zero_point_term_to_add_eV": {"r²SCAN+rVV10": -0.08}}, {"quantity": "saddle's energy from the gas", "definition": "The energy of saddle 1 less that of the reactants apart. It's negative where the saddle lies below the gas's level.", "eV": {"r²SCAN+rVV10": -0.28, "rev-vdW-DF2": 0.07, "RPBE": 1.72}, "agreement": "The slab's 2 methods with dispersion disagree on the sign, and span 0.35 eV, or 125% of r²SCAN+rVV10's value. RPBE, without dispersion, has the opposite sign to r²SCAN+rVV10."}, {"quantity": "reverse barrier", "definition": "The energy of saddle 1 less that of the path's end. It's the largest such rise on the way back from the path's end.", "eV": {"r²SCAN+rVV10": 4.74, "rev-vdW-DF2": 4.54, "RPBE": 4.15}, "agreement": "The slab's 2 methods with dispersion span 0.20 eV, or 4% of r²SCAN+rVV10's value.", "zero_point_term_to_add_eV": {"r²SCAN+rVV10": -0.09}}, {"quantity": "largest rise", "definition": "Each method's own largest rise from one state to a later one, between the reactants and the products, among the states that it calculated. In r²SCAN+rVV10 it's from the path's start to saddle 1.", "eV": {"r²SCAN+rVV10": 0.93, "rev-vdW-DF2": 0.98, "RPBE": 1.72}, "agreement": "The slab's 2 methods with dispersion span 0.05 eV, or 5% of r²SCAN+rVV10's value.", "zero_point_term_to_add_eV": {"r²SCAN+rVV10": -0.08}}, {"quantity": "adsorption energy", "definition": "The energy of the path's start less that of the reactants apart. It's negative where the gas binds, before it reacts. Only places near the reacting sites were searched.", "eV": {"r²SCAN+rVV10": -1.2, "rev-vdW-DF2": -0.91, "RPBE": 0.59}, "agreement": "The slab's 2 methods with dispersion agree on the sign, and span 0.29 eV, or 24% of r²SCAN+rVV10's value. RPBE, without dispersion, has the opposite sign to r²SCAN+rVV10."}, {"quantity": "reaction energy", "definition": "The energy of the path's end less that of the reactants apart. It's negative where the step releases energy. The product is the minimum in which this path ends, and may not be the lowest.", "eV": {"r²SCAN+rVV10": -5.02, "rev-vdW-DF2": -4.47, "RPBE": -2.42}, "agreement": "The slab's 2 methods with dispersion agree on the sign, and span 0.55 eV, or 11% of r²SCAN+rVV10's value. RPBE, without dispersion, has the same sign as r²SCAN+rVV10."}], "notes": ["A separate search over sites and conformers found no product of this equation alone that lies more than 0.05 eV below this path's.", "In the potential, 1 of the 6 paths that were found reached the product with no saddle.", "The first search's path had its top at -0.28 eV from the reactants apart in r²SCAN+rVV10, and a saddle at which none of the step's bonds was clearly changing. So the search was repeated from another seed. That gave a path whose saddles and end reach -3.40 eV, and whose last energy, with any further reactions, is -5.02 eV. It was less sound or not clearly better, so this record gives the first. The first's last energy is -5.02 eV.", "No rate is given, since the barrier or the vibrations that were calculated don't support one."], "states": {"about": "All of these are r²SCAN+rVV10's, unless a key names another method. An atom's number is its place in the cell, and a bonded neighbour is any atom within about 1.3 times the sum of the covalent radii, which at a saddle can be a mere contact. Energies count from the surface before the step, with any arriving gas far away. An imaginary wavenumber is from DFT's curvature along a direction that the optimiser's model gave, so its size is a lower limit. Stiff vibrations are the harmonic ones above 1300 cm⁻¹, of the atoms around the reacting bonds alone. Where a molecule has no bound empty level, its LUMO is a state of its box. A d band's centre is taken from 10 eV below the Fermi level to 5 eV above. The dipole is the whole cell's, and is positive where its positive end is on top.", "in_order": [{"state": "the surface before the step", "is": "a minimum", "bonded_neighbours_Å": {"W52": "10 W at 2.68 to 3.16", "W64": "10 W at 2.68 to 3.16"}, "bader_charges_e": {"W52": -0.06, "W64": -0.06}, "work_function_eV": 4.99, "d_band_centres_from_the_fermi_level_eV": {"W52": -0.2, "W64": -0.2}, "dipole_e_Å": 0.06}, {"state": "the arriving gas", "is": "a molecule of RuC₁₀H₁₀", "lengths_Å": {"Ru65–C76": 2.18, "Ru65–C77": 2.18, "Ru65–C78": 2.18, "Ru65–C79": 2.18, "Ru65–C80": 2.18}, "bonded_neighbours_Å": {"Ru65": "10 C at 2.18 to 2.18", "C76": "H81 1.08, C77 1.43, C80 1.43, Ru65 2.18", "C77": "H82 1.08, C78 1.43, C76 1.43, Ru65 2.18", "C78": "H83 1.08, C77 1.43, C79 1.43, Ru65 2.18", "C79": "H84 1.08, C80 1.43, C78 1.43, Ru65 2.18", "C80": "H85 1.08, C79 1.43, C76 1.43, Ru65 2.18"}, "bader_charges_e": {"Ru65": 0.66, "C76": -0.11, "C77": -0.11, "C78": -0.11, "C79": -0.11, "C80": -0.11}, "homo_lumo_gap_eV": {"r²SCAN+rVV10": 4.28}}, {"state": "the path's start", "is": "a minimum", "energy_eV": -1.2, "lengths_Å": {"Ru65–C76": 2.17, "Ru65–C77": 2.17, "Ru65–C78": 2.2, "Ru65–C79": 2.41, "Ru65–C80": 2.2, "Ru65–W52": 4.41, "C76–W64": 3.0}, "stiff_vibrations_per_cm": [1340, 1362, 2610, 3164, 3168, 3216, 3228], "bonded_neighbours_Å": {"W52": "C80 2.31, C79 2.52, 10 W at 2.73 to 3.17", "W64": "10 W at 2.69 to 3.18", "Ru65": "10 C at 2.14 to 2.41", "C76": "H81 1.08, C77 1.43, C80 1.46, Ru65 2.17", "C77": "H82 1.08, C76 1.43, C78 1.46, Ru65 2.17", "C78": "H83 1.08, C77 1.46, C79 1.52, Ru65 2.20, W63 2.31", "C79": "H84 1.13, C80 1.52, C78 1.52, W51 2.37, W52 2.52, W63 2.52, Ru65 2.41", "C80": "H85 1.08, C76 1.46, C79 1.52, Ru65 2.20, W52 2.31"}, "bader_charges_e": {"W52": 0.24, "W64": 0.02, "Ru65": 0.7, "C76": -0.15, "C77": -0.16, "C78": -0.34, "C79": -0.4, "C80": -0.34, "sum over the atoms from the gas": -0.51}, "work_function_eV": 3.54, "dipole_e_Å": 0.96, "other_bonds_since_the_reactants": "W51–C79, W51–H84, W52–C79, W52–C80, W63–C78 and W63–C79 formed"}, {"state": "saddle 1", "is": "a saddle", "energy_eV": -0.28, "lengths_Å": {"Ru65–C76": 3.43, "Ru65–C77": 3.79, "Ru65–C78": 3.09, "Ru65–C79": 2.23, "Ru65–C80": 2.31, "Ru65–W52": 4.24, "C76–W64": 2.41}, "imaginary_wavenumber_per_cm": 66, "stiff_vibrations_per_cm": [1305, 2243, 2620, 3152, 3162, 3170], "bonded_neighbours_Å": {"W52": "C80 2.14, C76 2.53, 10 W at 2.72 to 3.27", "W64": "C77 2.41, C76 2.41, 10 W at 2.74 to 3.20", "Ru65": "H84 1.91, H85 1.95, C67 2.11, C68 2.12, C70 2.14, C69 2.14, C66 2.14, C79 2.23, C80 2.31", "C76": "H81 1.08, C77 1.48, C80 1.49, W64 2.41, W52 2.53", "C77": "H82 1.08, C78 1.47, C76 1.48, W64 2.41, W63 2.55", "C78": "H83 1.08, C77 1.47, C79 1.50, W63 2.15", "C79": "H84 1.17, C78 1.50, C80 1.51, Ru65 2.23, W51 2.30, W63 2.47", "C80": "H85 1.13, C76 1.49, C79 1.51, W52 2.14, Ru65 2.31"}, "bader_charges_e": {"W52": 0.33, "W64": 0.22, "Ru65": 0.6, "C76": -0.27, "C77": -0.26, "C78": -0.27, "C79": -0.48, "C80": -0.39, "sum over the atoms from the gas": -0.97}, "work_function_eV": 3.36, "dipole_e_Å": 1.07, "other_bonds_since_the_reactants": "W51–C79, W52–C80, W63–C77, W63–C78, W63–C79, Ru65–H84 and Ru65–H85 formed"}, {"state": "intermediate 1", "is": "a minimum", "energy_eV": -3.8, "lengths_Å": {"Ru65–C76": 3.61, "Ru65–C77": 4.59, "Ru65–C78": 4.33, "Ru65–C79": 2.96, "Ru65–C80": 2.23, "Ru65–W52": 3.04, "C76–W64": 2.35}, "stiff_vibrations_per_cm": [1301, 1318, 3004, 3104, 3108, 3117, 3192], "bonded_neighbours_Å": {"W52": "C76 2.35, C80 2.43, 10 W at 2.71 to 3.24, Ru65 3.04", "W64": "C77 2.31, C76 2.35, 10 W at 2.71 to 3.25", "Ru65": "C68 2.21, C80 2.23, C67 2.25, C66 2.38, C69 2.40, C70 2.48, W56 2.41, W51 2.66, W55 2.78, W52 3.04", "C76": "H81 1.09, C77 1.49, C80 1.55, W64 2.35, W52 2.35", "C77": "H82 1.09, C78 1.46, C76 1.49, W64 2.31, W63 2.54", "C78": "H83 1.08, C79 1.45, C77 1.46, W63 2.18", "C79": "H84 1.09, C78 1.45, C80 1.51, W63 2.38, W51 2.51", "C80": "H85 1.09, C79 1.51, C76 1.55, Ru65 2.23, W52 2.43"}, "bader_charges_e": {"W52": 0.38, "W64": 0.25, "Ru65": -0.04, "C76": -0.36, "C77": -0.29, "C78": -0.23, "C79": -0.3, "C80": -0.3, "sum over the atoms from the gas": -1.65}, "work_function_eV": 3.77, "dipole_e_Å": 0.82, "other_bonds_since_the_reactants": "W51–Ru65, W51–C79, W52–C76, W52–C80, W55–Ru65, W56–Ru65, W63–C77, W63–C78 and 2 more formed"}, {"state": "saddle 2", "is": "a saddle", "energy_eV": -3.43, "lengths_Å": {"Ru65–C76": 4.4, "Ru65–C77": 5.17, "Ru65–C78": 4.59, "Ru65–C79": 3.14, "Ru65–C80": 2.96, "Ru65–W52": 3.3, "C76–W64": 2.32}, "imaginary_wavenumber_per_cm": 29, "stiff_vibrations_per_cm": [1303, 1313, 3052, 3136, 3149, 3159, 3194], "bonded_neighbours_Å": {"W52": "C80 2.20, C76 2.58, 10 W at 2.74 to 3.25", "W64": "C76 2.32, C77 2.40, 10 W at 2.71 to 3.19", "Ru65": "C67 2.24, C68 2.26, C66 2.32, C69 2.39, C70 2.41, W56 2.39, W55 2.55, W51 2.78", "C76": "H81 1.08, C80 1.48, C77 1.49, W64 2.32, W52 2.58", "C77": "H82 1.08, C78 1.46, C76 1.49, W64 2.40, W63 2.54", "C78": "H83 1.08, C79 1.45, C77 1.46, W63 2.16", "C79": "H84 1.09, C78 1.45, C80 1.50, W63 2.42, W51 2.51", "C80": "H85 1.08, C76 1.48, C79 1.50, W52 2.20"}, "bader_charges_e": {"W52": 0.38, "W64": 0.23, "Ru65": -0.13, "C76": -0.29, "C77": -0.27, "C78": -0.24, "C79": -0.3, "C80": -0.26, "sum over the atoms from the gas": -1.54}, "work_function_eV": 3.9, "dipole_e_Å": 0.73, "other_bonds_since_the_reactants": "W51–Ru65, W51–C79, W52–C80, W55–Ru65, W56–Ru65, W63–C77, W63–C78 and W63–C79 formed"}, {"state": "the path's end", "is": "a minimum", "energy_eV": -5.02, "lengths_Å": {"Ru65–C76": 5.2, "Ru65–C77": 4.13, "Ru65–C78": 5.06, "Ru65–C79": 4.67, "Ru65–C80": 4.66, "Ru65–W52": 4.96, "C76–W64": 2.44}, "stiff_vibrations_per_cm": [1317, 2896, 3142, 3156, 3166, 3186], "bonded_neighbours_Å": {"W52": "C80 2.14, C76 2.51, C79 2.57, 10 W at 2.72 to 3.21", "W64": "C77 2.37, C76 2.44, 10 W at 2.71 to 3.25", "Ru65": "C68 2.31, C66 2.32, C67 2.33, C70 2.33, C69 2.34, W60 2.44, W55 2.44, W56 2.82, W59 2.90", "C76": "H81 1.08, C80 1.47, C77 1.48, W64 2.44, W52 2.51", "C77": "H82 1.08, C78 1.47, C76 1.48, W64 2.37, W63 2.54", "C78": "H83 1.08, C77 1.47, C79 1.49, W63 2.14", "C79": "H84 1.11, C80 1.48, C78 1.49, W51 2.38, W52 2.57, W63 2.62", "C80": "H85 1.08, C76 1.47, C79 1.48, W52 2.14"}, "bader_charges_e": {"W52": 0.37, "W64": 0.21, "Ru65": -0.32, "C76": -0.27, "C77": -0.29, "C78": -0.26, "C79": -0.35, "C80": -0.25, "sum over the atoms from the gas": -1.79}, "work_function_eV": 4.07, "dipole_e_Å": 0.63, "other_bonds_since_the_reactants": "W51–C79, W52–C76, W52–C79, W52–C80, W55–Ru65, W56–Ru65, W59–Ru65, W60–Ru65 and 4 more formed"}]}, "structures": {"about": "Positions in Å of the reacting groups and the atoms that hold them, with the vacuum along +z. The slab is periodic in its plane, so two bonded atoms may be printed a cell apart. The minima and saddles are r²SCAN+rVV10's.", "the path's start": "W51 5.51 -0.03 12.65; W52 4.55 2.58 12.70; W55 8.21 0.00 12.65; W56 7.32 2.59 12.62; W59 10.93 -0.01 12.63; W60 10.03 2.58 12.64; W63 2.73 0.01 12.70; W64 1.77 2.62 12.67; Ru65 3.79 1.19 16.82; C66 4.36 2.09 18.71; C67 5.37 1.17 18.33; C68 4.79 -0.13 18.24; C69 3.40 -0.02 18.57; C70 3.13 1.36 18.85; H71 4.48 3.15 18.87; H72 6.40 1.41 18.12; H73 5.31 -1.04 17.96; H74 2.69 -0.83 18.59; H75 2.18 1.77 19.13; C76 2.99 2.63 15.41; C77 2.17 1.47 15.41; C78 2.96 0.32 14.98; C79 4.30 0.83 14.50; C80 4.34 2.27 14.98; H81 2.68 3.63 15.68; H82 1.12 1.44 15.68; H83 2.74 -0.71 15.23; H84 5.19 0.20 14.76; H85 5.24 2.81 15.24", "saddle 1": "W51 5.49 -0.05 12.64; W52 4.58 2.65 12.71; W55 8.20 0.01 12.64; W56 7.32 2.59 12.63; W59 10.91 -0.01 12.62; W60 10.03 2.57 12.64; W63 2.71 -0.04 12.78; W64 1.83 2.59 12.74; Ru65 5.59 0.78 16.38; C66 6.83 1.61 17.92; C67 7.62 1.12 16.83; C68 7.38 -0.29 16.71; C69 6.43 -0.67 17.71; C70 6.09 0.52 18.44; H71 6.78 2.64 18.25; H72 8.28 1.70 16.19; H73 7.81 -0.95 15.96; H74 6.03 -1.66 17.87; H75 5.37 0.57 19.25; C76 3.13 2.56 14.77; C77 2.19 1.42 14.82; C78 2.94 0.16 14.92; C79 4.34 0.53 14.55; C80 4.51 2.02 14.75; H81 2.91 3.48 15.30; H82 1.22 1.51 15.29; H83 2.68 -0.64 15.61; H84 5.18 -0.24 14.82; H85 5.31 2.46 15.43", "saddle 2": "W51 5.47 -0.06 12.73; W52 4.60 2.59 12.84; W55 8.22 -0.03 12.69; W56 7.34 2.67 12.65; W59 10.91 -0.02 12.58; W60 10.04 2.59 12.62; W63 2.73 -0.03 12.77; W64 1.80 2.59 12.68; Ru65 7.09 1.27 14.56; C66 7.40 2.06 16.72; C67 8.63 1.66 16.15; C68 8.58 0.25 15.92; C69 7.33 -0.22 16.41; C70 6.60 0.88 16.90; H71 7.12 3.06 16.99; H72 9.46 2.32 15.92; H73 9.38 -0.37 15.54; H74 6.99 -1.25 16.39; H75 5.60 0.85 17.31; C76 2.86 2.49 14.74; C77 1.92 1.35 14.74; C78 2.66 0.10 14.92; C79 4.06 0.47 14.74; C80 4.22 1.95 14.91; H81 2.61 3.42 15.25; H82 0.91 1.43 15.13; H83 2.29 -0.74 15.50; H84 4.83 -0.22 15.10; H85 4.80 2.34 15.74", "the path's end": "W51 5.49 -0.05 12.62; W52 4.61 2.58 12.76; W55 8.18 -0.03 12.67; W56 7.33 2.60 12.69; W59 10.90 -0.02 12.67; W60 10.06 2.62 12.69; W63 2.70 0.00 12.77; W64 1.84 2.62 12.70; Ru65 9.08 1.31 14.50; C66 8.56 2.38 16.49; C67 9.94 2.06 16.52; C68 10.05 0.64 16.47; C69 8.74 0.09 16.46; C70 7.82 1.16 16.46; H71 8.14 3.38 16.50; H72 10.75 2.77 16.56; H73 10.97 0.07 16.49; H74 8.50 -0.96 16.43; H75 6.75 1.08 16.45; C76 3.13 2.68 14.78; C77 2.24 1.50 14.76; C78 3.06 0.28 14.86; C79 4.44 0.78 14.58; C80 4.52 2.23 14.86; H81 2.82 3.61 15.24; H82 1.25 1.54 15.20; H83 2.86 -0.48 15.60; H84 5.29 0.14 14.88; H85 5.22 2.67 15.56"}, "notes_on_the_results": {"doubts": ["Another proposed path, which might be lower, came to nothing in DFT. The path has a hump, at which no saddle was found.", "At saddle 1 none of the step's own bonds is clearly forming or breaking: each is either well beyond a bond's length or little changed by the unstable mode, in which Ru65 moves most. So it's either a very loose saddle or that of another motion on the way, such as a group's turning. Values that rest on it are this path's, and a better path may lie lower."]}, "run_times": ["search for the step's paths with the learned potential PET-MAD and D3(BJ), 2 runs (85 atoms): 4,309 to 7,235 s each on 16 vCPUs (AMD EPYC, Intel Xeon).", "first guesses at the step's saddles with the learned potential PET-MAD and D3(BJ), 2 runs (85 atoms): 172 to 451 s each on 16 vCPUs (AMD EPYC, Intel Xeon).", "searches for saddles and their ends with a learned potential, and not DFT, 6 runs (85 atoms): 36 to 1,198 s each on one shared H100.", "turning groups about their bonds, with no energies, 2 runs: 2 s each on 4 vCPUs (AMD EPYC, Intel Xeon).", "relaxations with a learned potential, and not DFT, 3 runs (85 atoms): 31 to 102 s each on one shared H100.", "checks of the proposed structures with the learned potential PET-MAD and D3(BJ), 2 runs (85 atoms): 148 to 152 s each on 8 vCPUs (AMD EPYC, Intel Xeon).", "r²SCAN+rVV10 relaxation in our DFT code, with the learned potential PET-MAD choosing the steps, 10 runs (64 to 85 atoms): 101 to 524 s each on 16 vCPUs (AMD EPYC, Intel Xeon).", "r²SCAN+rVV10 single point in our DFT code, with a search for lower electronic states, 20 runs (64 to 85 atoms): 488 to 2,581 s each on 16 vCPUs (AMD EPYC, Intel Xeon, Intel Xeon 6975P-C, Intel Xeon Platinum 8259CL).", "r²SCAN+rVV10 relaxation of a molecule in our DFT code, with the learned potential PET-MAD choosing the steps (21 atoms): 40 s on 8 vCPUs (AMD EPYC).", "r²SCAN+rVV10 single point of a molecule in our DFT code, with a search for lower electronic states (21 atoms): 50 s on 8 vCPUs (AMD EPYC).", "r²SCAN+rVV10 search for saddles and their ends in our DFT code, with the learned potential PET-MAD choosing the steps, 2 runs (85 atoms): 5,258 to 34,113 s each on 16 vCPUs (AMD EPYC).", "search for the lowest product with the learned potential PET-MAD and D3(BJ) (85 atoms): 543 s on 16 vCPUs (AMD EPYC).", "rev-vdW-DF2 single point of a molecule in our DFT code, with a search for lower electronic states (21 atoms): 38 s on 8 vCPUs (AMD EPYC).", "RPBE single point of a molecule in our DFT code, with a search for lower electronic states (21 atoms): 23 s on 8 vCPUs (AMD EPYC).", "rev-vdW-DF2 single point in our DFT code, with a search for lower electronic states, 2 runs (64 to 85 atoms): 390 to 1,165 s each on 16 vCPUs (AMD EPYC, Intel Xeon).", "RPBE single point in our DFT code, with a search for lower electronic states, 2 runs (64 to 85 atoms): 322 to 533 s each on 16 vCPUs (AMD EPYC, Intel Xeon).", "rev-vdW-DF2 single points on 5 structures in our DFT code, with a search for lower electronic states (85 atoms): 2,615 s on 16 vCPUs (AMD EPYC).", "RPBE single points on 5 structures in our DFT code, with a search for lower electronic states (85 atoms): 2,290 s on 16 vCPUs (AMD EPYC).", "r²SCAN+rVV10 force constants by finite differences in our DFT code, 11 runs (64 to 85 atoms): 405 to 10,932 s each on 16 vCPUs (AMD EPYC, Intel Xeon).", "r²SCAN+rVV10 force constants by finite differences in our DFT code, 2 runs (21 atoms): 418 to 530 s each on 8 vCPUs (AMD EPYC).", "rev-vdW-DF2 single points on 4 structures in our DFT code, with a search for lower electronic states (85 atoms): 1,897 s on 16 vCPUs (Intel Xeon).", "RPBE single points on 4 structures in our DFT code, with a search for lower electronic states (85 atoms): 1,968 s on 16 vCPUs (Intel Xeon)."]}